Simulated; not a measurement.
{"formula": "Ba3Lu4O9", "space_group": "R32", "property": "point defect", "of": {"defect": "Lu on Ba's site", "site": ["Ba", "3a", 0, 0, 0]}, "method": {"name": "r²SCAN supercell at one k-point, searched from several starting structures in PBEsol, corrected for its size, and set against HSE06's band edges", "program": "VASP 6.6.1, with our DFT code for the band edges and the permittivity, and pydefect 0.10.1 for the correction", "known_error": "This sort of defect wasn't checked systematically, but donors' levels deeper than 0.1 eV were 0.4 eV from measured ones on average, and anion vacancies' 0.6 eV; formation energies were 0.5 eV off for Schottky and Frenkel pairs, nearly all in halides, and a like calculation of neutral oxygen vacancies was 0.8 eV off."}, "notes": ["Charges from +1 to −1 were calculated, in a supercell of 64 atoms whose images lie 10.8 Å apart. There, at one mean-value k-point, away from Γ, VASP relaxed nine defect structures with PBEsol, and then, with r²SCAN, the best at each charge that the defect held. A relaxation stops, often at its first step in the second functional, once it is predicted to gain under 4 meV more in the first or 8 meV in the second, and that gain is counted. One that runs out of steps may have up to 50 meV left. The size correction (after Kumagai and Oba) uses a static permittivity of 21 to 58 by axis.", "Places off the site weren't searched at a charge of +1, and so small an ion may lie lower at one. Only the nearest neighbours are listed, so longer bonds may be left out. HSE06 often makes so wide a gap too narrow, by a few tenths of an eV or, in the widest, by over 2 eV, so levels may lie further from one edge or both than is given, and one just inside the true gap may be missed. The edges' error also passes into the formation energies of charged states, and of those with a shallow or localised carrier.", "The remaining notes are on the crystal's structure and ground state.", "The gap in r²SCAN is typically 20 to 30% too narrow, by our tests."], "caution": "Some of these results are doubtful; see the notes after them.", "structure": {"cell": {"a": 5.999, "c": 24.889}, "sites": [["Ba", "3a", 0, 0, 0], ["Ba", "6c", 0, 0, 0.4183], ["Lu", "6c", 0, 0, 0.157], ["Lu", "6c", 0, 0, 0.2819], ["O", "9d", 0.5498, 0, 0], ["O", "18f", 0.0121, 0.4611, 0.4436]], "relaxed_in": "r²SCAN", "starting_structure": "a calculated one from the Open Quantum Materials Database"}, "values": {"host_band_gap_eV": 4.7, "stable_charges": [1, 0], "transition_levels": [{"charges": "+1/0", "above_valence_band_eV": 4.08, "below_conduction_band_eV": 0.62}], "formation_energy_with_fermi_level_at_valence_band_top_eV": {"+1": -1.82, "0": 2.26}, "formation_energy_with_fermi_level_in_mid_gap_eV": 0.53, "growth_for_these_energies": {"favours_the_defect": "most", "chemical_potentials_from_elements_at_0_K_eV": {"Lu": -1.36, "Ba": 0.0}, "in_equilibrium_with": ["elemental Ba", "solid BaLu₂O₄ from the Materials Project"]}, "opposite_growth": {"chemical_potentials_from_elements_at_0_K_eV": {"Lu": -8.12, "Ba": -4.42}, "in_equilibrium_with": ["O₂ gas at 1000 K and 1 bar", "solid BaO from the Materials Project"], "adds_to_formation_energy_eV": 2.35}, "unpaired_electrons": {"+1": 0, "0": 1}, "capture_of_a_carrier": {"charge_before": 0, "captures": "hole", "zero_phonon_line_eV": 4.08, "relaxation_energy_eV": 0.55, "mean_phonon_energy_meV": 45, "huang_rhys_factor": 12.3, "classical_barrier_to_nonradiative_capture_eV": 5.65, "emission_peak_if_radiative_eV": 3.53, "emission_width_at_300_K_eV": 0.44}}, "ground_state": {"method": "r²SCAN", "program": "our DFT code", "energy_above_hull_meV_per_atom": 8, "magnetic_order": "none"}, "notes_on_the_results": {"notes": ["The perfect crystal gains by a distortion that a defect or a carrier set off in another calculation, so it is probably unstable at 0 K, and these numbers are for the undistorted form.", "From another starting structure this defect rearranged the whole cell, so a lower form exists, its energies are upper limits, and its levels may be wrong.", "Aligned by the mean electrostatic potential, HSE06's valence-band top lies 0.97 eV below r²SCAN's, and its conduction-band bottom 0.16 eV above r²SCAN's, whose gap is 3.57 eV with the supercell's settings. Unless it is said below, a deep level stays put while those edges move, so its depth changes by that edge's shift.", "At a charge of +1, it has 6 O at 2.31 to 2.39 Å, where Ba had 9 O at 2.70 to 3.29 Å (of which 3 O are now 4.20 Å away), and lies 0.9 Å off the site. At a charge of 0, with one unpaired electron and 54% of the atoms' spin on two Ba, it has 6 O at 2.30 to 2.38 Å, where Ba had 9 O at 2.70 to 3.29 Å (of which 3 O are now 4.19 Å away), and lies 0.9 Å off the site.", "At a charge of 0 the defect can capture a hole from the valence-band top, which frees 4.08 eV. The atoms then move, by 2.1 amu^½ Å in mass-weighted distance, and give 0.55 eV to phonons, so the emission peaks at 3.53 eV. Of that relaxation, 0.22 eV is the correction for the cell's size, mostly for the ions' polarisation beyond it. The motion and its forces are only those within the cell. By the forces that set off that motion, the phonons' mean energy is 45 meV, and so the Huang–Rhys factor is 12. That makes the band 0.37 eV wide at half its height in the cold, and 0.44 eV at 300 K. The two states' parabolas cross 5.7 eV up, which is the classical barrier to capture without light. Any error in HSE06's gap passes into these energies. Stiff modes rule the phonons' mean energy, so the Huang–Rhys factor is a lower bound. In our tests in GaN, this method's emission peaks were 0.15 to 0.9 eV too low.", "It didn't settle on every site, so a lower one may have been missed. At a charge of −1 the extra electrons spread widely from each of the search's usual starting structures that settled in PBEsol, whose conduction band lies too low. So four distorted starting structures were relaxed again at a k-point where that band lies 0.05 eV higher. None gave a settled structure with those electrons localised in the gap. A DX centre isn't ruled out.", "O₂ is taken as no richer than at 1000 K and 1 bar, and all else is at 0 K. With the Fermi level less than 1.82 eV above the valence-band top its energy is below zero, so it would form until it had pushed the Fermi level back.", "The remaining notes are on the crystal's structure and ground state.", "The crystal lies 8 meV per atom above another structure of this formula, one from the Materials Project in space group R3."]}, "run_times": {"this_property": ["Our DFT code, r²SCAN single point (16 atoms, 49 k-points): 8 s on 4 vCPUs (AMD EPYC).", "Our DFT code, HSE06 single point with band energies (16 atoms, 25 k-points, bands at 4 k-points): 2.3 min on 16 vCPUs (Intel Xeon).", "Our DFT code, r²SCAN single point with band energies (16 atoms, 108 k-points, bands at 4 k-points): 12 s on 4 vCPUs (AMD EPYC).", "Our DFT code, r²SCAN DFPT Γ-point phonons, permittivity and Born charges with their ground state (16 atoms, 49 k-points, further k-points of its own for the field's response): 56 s on 16 vCPUs (AMD EPYC).", "pydefect, finite-size charge corrections, 11 runs: 2 to 3 s each on 4 vCPUs (AMD EPYC), summing to 30 s.", "Its runs, timed or not, include those on the perfect crystal, and any on an element, but not those behind its hull of competing phases."]}}